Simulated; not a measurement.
{"formula": "Pt3Bi4", "space_group": "C2/m", "property": "orbital make-up of the electronic states", "method": {"name": "r²SCAN, with Löwdin's projections of the states", "program": "our DFT code", "known_error": "In our tests on 61 crystals, our DFT code and VASP agreed within 0.05 eV on a centre and 1 point on a share nine times in ten, but another choice of orbitals often changes a share by 10 to 60% of itself, and typically moves a centre by 0.1 eV, or by 0.3 for an early metal's d and 0.7 for a metal's p."}, "notes": ["Our DFT code projects the states on free atoms' orbitals, made orthogonal by Löwdin's method, and our own script averages over energy, so counts and shares are approximate.", "A shell's centre is the mean energy of the middle 80% of its filled states, over all its element's atoms, and its marks are the means around their 10% and 90% points. Its count includes its share of the bonds, so a formally empty shell has one too.", "Energies are from the Fermi level, and states are counted down to −12 eV, or −17 for Bi 6s and Bi 6p. A shell may have gaps between its marks, so its centre is a mean and needn't be a level. Weight in a distant band can pull a mark far out, and the centre too.", "Densities of states are of both spins, and are converged to about 5%, except beside narrow peaks and in dips. Those at the Fermi level are averaged over about 0.1 eV, so beside a steep edge they take in its tail.", "The rest of the states lies in shells that aren't named, such as most elements' outer s, or in no orbital, as between the atoms. Most metals' empty p shells aren't projected on, so their neighbours' counts and shares take in part of that weight.", "These states are calculated without spin–orbit coupling, which would split Bi 6p and Pt 5d."], "caution": "The crystal's structure or ground state is in some doubt; see the notes after the results.", "structure": {"cell": {"a": 13.684, "b": 4.249, "c": 7.231, "beta": 123.73}, "sites": [["Pt", "2a", 0, 0, 0], ["Pt", "4i", 0.2552, 0, 0.2398], ["Bi", "4i", 0.1206, 0, 0.7756], ["Bi", "4i", 0.3693, 0, 0.7058]], "relaxed_in": "r²SCAN", "starting_structure": "a calculated one from the Alexandria database"}, "values": {"filled_shells": {"Pt 5d": {"electrons_per_atom": 9.1, "centre_eV": -3.42, "lower_mark_eV": -5.0, "upper_mark_eV": -1.7}, "Bi 6s": {"electrons_per_atom": 1.9, "centre_eV": -11.12, "lower_mark_eV": -12.4, "upper_mark_eV": -5.1}, "Bi 6p": {"electrons_per_atom": 3.1, "centre_eV": -3.4, "lower_mark_eV": -6.1, "upper_mark_eV": -0.7}}, "states_at_the_fermi_level_per_eV_per_atom": 0.46, "mean_states_per_eV_per_atom_in_ranges_from_the_fermi_level": {"−1.5 to 0 eV": 0.53, "−0.3 to 0 eV": 0.46, "0 to 0.3 eV": 0.43, "0 to 1.5 eV": 0.41}, "shares_at_the_fermi_level_percent": {"Bi 6p": 59, "Pt 5d": 28, "Bi 6s": 6, "the rest": 7}, "states_at_the_fermi_level_per_eV_per_atom_of_its_element": {"Pt 5d": 0.3, "Bi 6s": 0.048, "Bi 6p": 0.47}}, "ground_state": {"method": "r²SCAN", "program": "our DFT code", "energy_above_hull_meV_per_atom": 21, "magnetic_order": "none"}, "notes_on_the_results": {"notes": ["Within 1.5 eV of the Fermi level the density of states, per eV and atom and averaged over about 0.1 eV, is highest (0.65) at −1.00 eV. Within 1.5 eV of the Fermi level it is lowest (0.35) at +1.15 eV.", "The remaining notes are on the crystal's structure and ground state.", "The crystal's relaxation moved far from the starting structure."]}, "run_times": {"this_property": ["Our DFT code, r²SCAN single point with density of states (7 atoms, 9×9×9 k-mesh, 17×17×17 k-mesh for the density of states): 52 s on 16 vCPUs (AMD EPYC)."]}}